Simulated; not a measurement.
{"material": "ZrO2 with Ba on 3.12% of the cation sites and compensating vacancies on 1.56% of the O sites, as a (001) film at +2% biaxial strain", "series": ["Fluorite oxides with 1 Ba on cation sites and 1 anion vacancy, in a cell of 32 formula units, as a (001) film at +2% strain: the host changes", "ZrO2 with 1 X on cation sites and 1 anion vacancy, in a cell of 32 formula units, as a (001) film at +2% strain: the element X changes", "ZrO2 with 1 Ba on cation sites and 1 anion vacancy, in a cell of 32 formula units, as a (001) film: the strain changes", "ZrO2 with n Ba on cation sites and n anion vacancies, in a cell of 32 formula units, as a (001) film at +2% strain: the number n changes"], "method": "Plane-wave PAW DFT in our DFT code, with static nuclei, in a neutral periodic cell of 32 formula units, Zr31BaO63. Structures were searched with the learned potential PET-MAD, which also proposed the steps, and relaxed on r²SCAN+rVV10's forces at the k-point (¼, ¼, ¼). Values in r²SCAN, PBEsol and LDA are each relaxed again in that functional, on its own lattice, and HSE06's are single points on the r²SCAN+rVV10 structures. Energies, gaps and charges are taken on four k-points that include Γ, after a search for lower electronic states, which also tries spin in the main method, and in the others if the gap is narrow. A gap is between the last filled and the first empty level there, a defect's included. The smooth cutoff is centred at 570 eV, or 510 eV in HSE06. The film is a bulk cell with no surfaces, whose plane is held at this strain from the same composition's stress-free polar phase (positive is tensile). It can stretch and shear out of that plane. The polar phase's long axis is a, its polar and spacer layers alternate along b, and its polar axis is c. Space groups are those of the pure oxides. The starting state was tested for a plateau by relaxing its atoms further, towards 0.001 eV/Å, and then its cell if they moved, and any fall of over 0.5 meV per formula unit was kept. The reversed states and any minimum on a route weren't tested so. The cations are in one fixed quasi-random arrangement. Coordinations are Hoppe's effective ones, with their weighted bond lengths. The dopants' and vacancies' sites aren't searched again in the reversed state, so it can differ in energy. Uniform reversal is a climbing elastic band on which the rows of anions along c are held in step, as is the ions' net shift along a and b. The atoms are otherwise free. A barrier is its top over the starting state. That top wasn't tested for a second unstable direction, so a lower way may lie beside it. The polarisation is half the charge that a reversal moves along c, by Berry phases. Those phases, and the images' and the reversed state's energies, are at (¼, ¼, ¼). The steepest slope is the field along c at which the band's own path would run downhill throughout. Nothing is relaxed in a field, so it only estimates the intrinsic coercive field. Real films switch by nuclei and moving walls, at lower fields. The free path holds no atoms, and its barrier depends on the cell's size. It was searched with PET-MAD, on which its way between the saddles rests. The other methods have only the saddle that is highest in the main one.", "known_errors": ["The checks against measurements give mean differences, for r²SCAN+rVV10 unless another method is named. Our marks were set beforehand. A value's is in brackets, and changes between compositions or stresses have to be within 50% of their size, with 80% going the right way.", "The polarisation by the tetragonal route, against spontaneous ones inferred from Y-doped HfO2 films: 12% off on 3 values (mark 20%). This met our marks.", "That polarisation, against √3 times the remanent one of (111) HfO2 films with Ce, Y or Zr: 2.1 times as large on 5 values (mark 20%); the changes are 46% off; 2 of 2 go the right way. This missed our marks. A remanent value counts only the part of a film that is polar and switches.", "The steepest slope of a uniform reversal's energy against its polarisation, on the route where it's least, against the coercive fields along c of (111) HfO2 films with Ce, Y or Zr: 7.7 times as large on 5 values (mark 50%). This missed our marks. Films switch by nuclei and moving walls.", "Barriers have no measured values. Other dopants weren't checked, nor the effects of vacancies or strain.", "VASP's r²SCAN+rVV10 differs by 4% on 22 barriers (of 74 meV per formula unit on average).", "In undoped crystals, on 24 barriers (of 106 meV per formula unit on average), the differences from the RPA are 5% for r²SCAN+rVV10, 7% for r²SCAN, 5% for PBEsol, 9% for LDA and 12% for HSE06.", "The free path is searched twice, the second time harder, and the lower sound one is kept. ", "Our DFT code warns that the Berry phases' mesh is coarse, but 2×2×4 k-points changed 15 polarisations by 0.3% at most.", "Another quasi-random arrangement of the dopants changed 48 uniform barriers by 11% on average, and 37 meV per formula unit at most."], "doubts": ["Some of these results are doubtful; see the notes after them."], "starting_state": {"r²SCAN+rVV10": {"a_b_c_A": [5.397, 5.164, 5.052], "angles_deg": [90.1, 90.1, 90.0], "volume_per_cation_site_A3": 35.2, "by_element": {"Ba": {"coordination": 7.0, "bond_A": 2.618, "bader_charge_e": 1.54}, "Zr": {"coordination": 6.4, "bond_A": 2.152, "bader_charge_e": 2.69}, "O": {"coordination": 3.2, "bond_A": 2.153, "bader_charge_e": -1.35}}, "mean_anion_shifts_from_fluorite_A": {"tetragonal_along_a": 0.381, "polar_along_c": 0.261, "antipolar_along_c": 0.263}, "mean_stress_in_the_plane_GPa": 7.3}, "gap_eV": {"r²SCAN+rVV10": 4.07, "HSE06": 5.14}}, "uniform_reversal": {"by the tetragonal structure": {"motion": "The threefold oxygens go back through their fluorite sites, and the same layers end polar.", "barrier_meV_per_formula_unit": {"r²SCAN+rVV10": 38.7, "PBEsol": 36.4, "LDA": 42.5}, "polarisation_uC_per_cm2": {"r²SCAN+rVV10": 39.0, "PBEsol": 41.0, "LDA": 44.5}, "reversed_state's_energy_meV_per_formula_unit": {"r²SCAN+rVV10": 36.3, "PBEsol": 31.7, "LDA": 34.7}, "no_field": "In r²SCAN+rVV10, PBEsol and LDA the band takes another way, or is too irregular for one.", "r²SCAN+rVV10": {"tetragonal_minimum": "none, so the band may pass by other structures", "note": "A structure on the way lies below both polar states, so they're only metastable against it.", "anions'_mean_travel_against_the_cations_A": 0.462, "effective_charge_of_an_anion_over_that_travel_e": -1.89, "images": {"charge_switched_uC_per_cm2": [0.0, 4.5, 10.0, 15.9, 21.9, 27.7, 32.5, 36.0, 38.0, 39.5, 39.0, 38.6, 38.7, 39.6, 40.4, 41.6, 44.6, 47.6, 49.9, 53.2, 56.5, 63.4, 68.7, 73.2, 78.1], "energy_meV_per_formula_unit": [0.0, 4.0, 12.1, 17.1, 14.7, 5.8, -5.1, -13.9, -19.9, -18.4, -12.1, -2.8, 8.9, 20.8, 29.7, 34.6, 36.3, 38.2, 38.5, 35.8, 28.6, 36.5, 38.7, 37.8, 36.3], "largest_force_left_eV_per_A": 0.07}}, "top": {"r²SCAN+rVV10": {"a_b_c_A": [5.397, 5.164, 5.083], "angles_deg": [90.7, 88.4, 90.0], "volume_per_cation_site_A3": 35.4, "by_element": {"Ba": {"coordination": 6.5, "bond_A": 2.543, "bader_charge_e": 1.54}, "Zr": {"coordination": 6.2, "bond_A": 2.137, "bader_charge_e": 2.69}, "O": {"coordination": 3.1, "bond_A": 2.141, "bader_charge_e": -1.35}}, "mean_anion_shifts_from_fluorite_A": {"tetragonal_along_a": 0.363, "polar_along_c": -0.145, "antipolar_along_c": -0.172}, "mean_stress_in_the_plane_GPa": 5.1}, "gap_eV": {"r²SCAN+rVV10": 4.08, "HSE06": 5.17}}}, "with the layers changing roles": {"motion": "The spacer layers turn polar as the polar ones turn into spacers. Halfway is the Pbcn structure, or the tetragonal one where the antipolar shift vanishes.", "barrier_meV_per_formula_unit": {"r²SCAN+rVV10": 24.4, "r²SCAN": 17.9, "PBEsol": 21.0}, "HSE06_along_the_band": {"about": "The r²SCAN+rVV10 top is image 10, where the start is 0. HSE06 was run on each inner image whose r²SCAN+rVV10 energy over the start is positive and exceeds 80% of HSE06's at that top, and its highest counts as its top. Its own path wasn't relaxed.", "energy_by_image_meV_per_formula_unit": {"2": 3.8, "3": 3.5, "4": -5.3, "9": 1.0, "10": 12.9, "11": 13.8, "the band's end": 14.6}}, "polarisation_uC_per_cm2": {"r²SCAN+rVV10": 40.7, "r²SCAN": 37.5, "PBEsol": 41.6, "LDA": 45.4}, "steepest_slope_as_a_field_there_and_back_MV_per_cm": {"r²SCAN+rVV10": [15.1, 11.7], "r²SCAN": [16.5, 13.2], "PBEsol": [15.5, 15.7]}, "reversed_state's_energy_meV_per_formula_unit": {"r²SCAN+rVV10": 19.1, "r²SCAN": 16.4, "PBEsol": 17.7, "LDA": 21.2}, "no_field": "In LDA the band takes another way, or is too irregular for one.", "antipolar_shift_near_halfway_A": {"r²SCAN+rVV10": 0.25, "r²SCAN": 0.26, "PBEsol": 0.25, "LDA": 0.24}, "r²SCAN+rVV10": {"note": "A structure on the way lies below both polar states, so they're only metastable against it.", "anions'_mean_travel_against_the_cations_A": 0.483, "effective_charge_of_an_anion_over_that_travel_e": -1.88, "images": {"charge_switched_uC_per_cm2": [0.0, 5.2, 10.8, 16.5, 23.3, 31.2, 38.1, 46.0, 53.9, 64.6, 74.1, 77.4, 81.4], "energy_meV_per_formula_unit": [0.0, 4.4, 13.0, 17.8, 13.5, -0.8, -17.8, -17.3, 7.4, 19.8, 24.3, 22.1, 19.1], "largest_force_left_eV_per_A": 0.04}}, "top": {"r²SCAN+rVV10": {"a_b_c_A": [5.397, 5.164, 5.089], "angles_deg": [90.4, 87.8, 90.0], "volume_per_cation_site_A3": 35.43, "by_element": {"Ba": {"coordination": 6.3, "bond_A": 2.573, "bader_charge_e": 1.55}, "Zr": {"coordination": 6.2, "bond_A": 2.136, "bader_charge_e": 2.68}, "O": {"coordination": 3.1, "bond_A": 2.139, "bader_charge_e": -1.34}}, "mean_anion_shifts_from_fluorite_A": {"tetragonal_along_a": 0.395, "polar_along_c": -0.178, "antipolar_along_c": 0.269}, "mean_stress_in_the_plane_GPa": 4.7}, "gap_eV": {"r²SCAN+rVV10": 4.06, "HSE06": 5.15}}}, "across the cation planes": {"motion": "The threefold oxygens go on through a plane of cations, by the Pbcm structure. That moves charge the opposite way to the other two routes.", "barrier_meV_per_formula_unit": {"r²SCAN+rVV10": 135.0, "r²SCAN": 152.8, "PBEsol": 137.4, "LDA": 125.8, "HSE06": 174.2}, "polarisation_uC_per_cm2": {"r²SCAN+rVV10": 67.4, "r²SCAN": 69.9, "PBEsol": 67.1, "LDA": 65.2}, "steepest_slope_as_a_field_there_and_back_MV_per_cm": {"r²SCAN+rVV10": [13.9, 13.9], "r²SCAN": [15.1, 14.9], "PBEsol": [14.3, 14.3], "LDA": [14.2, 14.1]}, "reversed_state's_energy_meV_per_formula_unit": {"r²SCAN+rVV10": 0.0, "r²SCAN": 0.0, "PBEsol": -0.1, "LDA": -0.1}, "r²SCAN+rVV10": {"anions'_mean_travel_against_the_cations_A": 0.721, "effective_charge_of_an_anion_over_that_travel_e": -2.09, "images": {"charge_switched_uC_per_cm2": [0.0, 8.5, 19.1, 32.8, 49.2, 67.2, 85.5, 101.9, 115.6, 126.2, 134.7], "energy_meV_per_formula_unit": [0.0, 8.0, 33.6, 75.1, 116.7, 134.8, 116.7, 75.3, 33.8, 8.1, 0.0], "largest_force_left_eV_per_A": 0.04}}, "top": {"r²SCAN+rVV10": {"a_b_c_A": [5.397, 5.164, 4.897], "angles_deg": [90.1, 90.0, 90.0], "volume_per_cation_site_A3": 34.12, "by_element": {"Ba": {"coordination": 7.6, "bond_A": 2.646, "bader_charge_e": 1.53}, "Zr": {"coordination": 6.3, "bond_A": 2.155, "bader_charge_e": 2.67}, "O": {"coordination": 3.1, "bond_A": 2.144, "bader_charge_e": -1.34}}, "mean_anion_shifts_from_fluorite_A": {"tetragonal_along_a": 0.359, "polar_along_c": 0.602, "antipolar_along_c": 0.601}, "mean_stress_in_the_plane_GPa": 8.9}, "gap_eV": {"r²SCAN+rVV10": 3.46, "HSE06": 4.53}}}}, "easiest_uniform_route": {"r²SCAN+rVV10": "with the layers changing roles", "PBEsol": "with the layers changing roles"}, "lowest_free_path_found": {"search": "PET-MAD relaxed 14 paths, towards 3 reversed states. The one that was kept, by its r²SCAN+rVV10 top, began as the route with the layers changing roles, taken as a moving front. It has 2 high summits in PET-MAD, of which r²SCAN+rVV10 refined 1.", "barrier_meV_per_formula_unit": {"r²SCAN+rVV10": 22.6, "r²SCAN": 17.1, "PBEsol": 19.3, "LDA": 26.5}, "note": "Its rows of oxygen are in step at its top, as at a saddle of uniform reversal, though a single atom can lead the motion there.", "PET-MAD": {"deepest_well_on_the_way_under_both_polar_states_meV_per_formula_unit": 35}, "r²SCAN+rVV10": {"barrier_eV_per_cell": 0.72, "rows_of_oxygen_at_the_top": {"under a fifth of the way": 0, "on their way": 0, "over four fifths of the way": 16}}, "top": {"r²SCAN+rVV10": {"a_b_c_A": [5.397, 5.164, 5.087], "angles_deg": [90.4, 88.0, 90.0], "volume_per_cation_site_A3": 35.42, "by_element": {"Ba": {"coordination": 6.4, "bond_A": 2.576, "bader_charge_e": 1.55}, "Zr": {"coordination": 6.2, "bond_A": 2.138, "bader_charge_e": 2.68}, "O": {"coordination": 3.2, "bond_A": 2.141, "bader_charge_e": -1.34}}, "mean_anion_shifts_from_fluorite_A": {"tetragonal_along_a": 0.391, "polar_along_c": -0.186, "antipolar_along_c": 0.266}, "mean_stress_in_the_plane_GPa": 5.1}, "gap_eV": {"r²SCAN+rVV10": 4.02, "HSE06": 5.11}}}, "changes": {"from": "ZrO2 with Ba on 3.12% of the cation sites and compensating vacancies on 1.56% of the O sites, as a (001) film at 0% biaxial strain", "the barrier to uniform reversal with the layers changing roles, in meV per formula unit": "Not compared, as the two cases' bands pass by different structures halfway.", "the barrier to uniform reversal across the cation planes, in meV per formula unit": {"r²SCAN+rVV10": 7.0, "r²SCAN": 13.3, "PBEsol": 5.7, "LDA": -3.5, "HSE06": 16.0, "methods_agree_on_the_sign": "no"}, "the barrier on the lowest free path found, in meV per formula unit": {"r²SCAN+rVV10": -12.9, "r²SCAN": -18.3, "PBEsol": -12.6, "LDA": -8.3, "methods_agree_on_the_sign": "yes", "note": "The two paths lead to different reversed states, by different routes, which the methods can rank differently. The two paths differ in kind, as only one has its rows in step at its top."}, "the polarisation that reverses across the cation planes, in μC/cm²": {"r²SCAN+rVV10": 4.1, "r²SCAN": 5.1, "PBEsol": 3.7, "LDA": 2.0, "methods_agree_on_the_sign": "yes"}}, "r²SCAN+rVV10_structure_at_the_top_with_the_layers_changing_roles": {"cell_A": [[10.794, 0.0, 0.0], [0.0, 10.327, 0.0], [0.387, -0.079, 10.17]], "fractional_positions": {"Ba": "0.9892 0.9798 0.9998", "Zr": "0.0162 0.9987 0.5392; 0.9856 0.2456 0.2699; 0.9815 0.2686 0.7814; 0.0119 0.4955 0.0411; 0.0226 0.4843 0.5222; 0.9854 0.7652 0.2869; 0.0056 0.7245 0.7451; 0.2275 0.9924 0.2762; 0.2408 0.0148 0.7621; 0.2604 0.2574 0.0378; 0.2732 0.2626 0.5216; 0.2365 0.5109 0.2655; 0.2346 0.4906 0.7886; 0.2727 0.7669 0.0266; 0.2625 0.7653 0.5336; 0.5272 0.9908 0.0283; 0.5109 0.9898 0.5377; 0.4854 0.2397 0.2673; 0.4834 0.2608 0.7835; 0.5097 0.4900 0.0392; 0.5169 0.4859 0.5301; 0.4806 0.7572 0.2840; 0.4893 0.7350 0.7645; 0.7286 0.9964 0.2885; 0.7361 0.0180 0.7667; 0.7617 0.2693 0.0416; 0.7696 0.2652 0.5307; 0.7344 0.5072 0.2844; 0.7367 0.5016 0.7897; 0.7592 0.7488 0.0432; 0.7623 0.7658 0.5424", "O": "0.1723 0.1116 0.1241; 0.0617 0.0941 0.3614; 0.1871 0.0937 0.5815; 0.0779 0.1094 0.8137; 0.1076 0.3706 0.1652; 0.1659 0.3836 0.4116; 0.1138 0.3619 0.6561; 0.1367 0.3598 0.9125; 0.1777 0.5983 0.1010; 0.0663 0.6015 0.3589; 0.1583 0.6157 0.6328; 0.0726 0.5945 0.8697; 0.1220 0.8463 0.1612; 0.1358 0.8626 0.4091; 0.1148 0.8663 0.6546; 0.1841 0.8745 0.8936; 0.4291 0.1541 0.0963; 0.3175 0.1554 0.3487; 0.4226 0.1493 0.6196; 0.3207 0.1588 0.8643; 0.3594 0.3865 0.1600; 0.4164 0.3700 0.4106; 0.3618 0.3930 0.6567; 0.3897 0.3945 0.9079; 0.4187 0.6462 0.1241; 0.3139 0.6576 0.3661; 0.4176 0.6477 0.6017; 0.3260 0.6466 0.8576; 0.3633 0.8983 0.1533; 0.3873 0.8905 0.4093; 0.3661 0.8862 0.6585; 0.4391 0.8609 0.9132; 0.6725 0.1066 0.1235; 0.5611 0.0907 0.3631; 0.6741 0.1010 0.5962; 0.5706 0.1007 0.8538; 0.6081 0.3648 0.1620; 0.6612 0.3791 0.4157; 0.6128 0.3632 0.6608; 0.6388 0.3674 0.9098; 0.6692 0.5966 0.1162; 0.5643 0.6003 0.3637; 0.6648 0.6119 0.6295; 0.5801 0.6073 0.8785; 0.6051 0.8565 0.1583; 0.6379 0.8606 0.4156; 0.6146 0.8684 0.6685; 0.7074 0.9033 0.9287; 0.9176 0.1783 0.1069; 0.8144 0.1555 0.3583; 0.9188 0.1553 0.6144; 0.8230 0.1612 0.8660; 0.8567 0.4041 0.1643; 0.9100 0.3753 0.4124; 0.8615 0.3975 0.6608; 0.8848 0.4017 0.9133; 0.9247 0.6588 0.1144; 0.8147 0.6591 0.3703; 0.9198 0.6458 0.5983; 0.8319 0.6679 0.8619; 0.8441 0.8758 0.1777; 0.8886 0.8923 0.4269; 0.8715 0.8860 0.6876"}}, "notes_on_the_results": {"doubts": ["In r²SCAN, the reversed state of the route by the tetragonal structure relaxed to a structure nearer to the tetragonal phase. It ended 0.42 Å rms from the pure tetragonal phase, with 8 atoms over 0.7 Å from its sites, and 34% of the way to the antipolar phase.", "The structure found as the top of the route by the tetragonal structure lies no higher than an end of its path in HSE06 (28.1 meV per formula unit), so it's no top there, and isn't given as a barrier.", "On the route with the layers changing roles none of HSE06's inner points lies above the end, so it's given no barrier.", "In LDA the band with the layers changing roles settled on another way than in r²SCAN+rVV10, so its top (29.9 meV per formula unit) isn't counted as this route's barrier.", "In PET-MAD the free path passes through a structure 35 meV per formula unit below both polar states. The barrier that is given counts from the start, and the climb out of that structure is larger.", "The structure found as the free path's top lies no higher than an end of its path in HSE06 (12.4 meV per formula unit), so it's no top there, and isn't given as a barrier."]}, "run_times": ["tighter r²SCAN+rVV10 relaxations of the phases in our DFT code, 5 runs (95 atoms): 59 to 148 s each on 8 vCPUs (AMD EPYC, Intel Xeon).", "one route's r²SCAN+rVV10 relaxations and elastic bands in our DFT code, with starts and steps from PET-MAD, 3 runs (95 atoms): 1,104 to 7,092 s each on 8 vCPUs (Intel Xeon).", "a search for paths with PET-MAD, and its r²SCAN+rVV10 saddles in our DFT code, 2 runs (95 atoms): 1,051 to 1,753 s each on 16 vCPUs (Intel Xeon).", "r²SCAN+rVV10 single points in our DFT code, with a search for lower electronic states and Bader charges (95 atoms): 2,336 s on 8 vCPUs (Intel Xeon).", "the phases, bands and saddle relaxed again in r²SCAN, in our DFT code, with steps from PET-MAD (95 atoms): 1,692 s on 8 vCPUs (Intel Xeon).", "tighter r²SCAN relaxations of the phases in our DFT code (95 atoms): 225 s on 8 vCPUs (Intel Xeon).", "r²SCAN single points in our DFT code, with a search for lower electronic states (95 atoms): 887 s on 8 vCPUs (Intel Xeon).", "the phases, bands and saddle relaxed again in PBEsol, in our DFT code, with steps from PET-MAD (95 atoms): 3,280 s on 8 vCPUs (Intel Xeon).", "tighter PBEsol relaxations of the phases in our DFT code (95 atoms): 203 s on 8 vCPUs (Intel Xeon).", "PBEsol single points in our DFT code, with a search for lower electronic states (95 atoms): 162 s on 8 vCPUs (Intel Xeon).", "the phases, bands and saddle relaxed again in LDA, in our DFT code, with steps from PET-MAD (95 atoms): 2,699 s on 8 vCPUs (Intel Xeon).", "tighter LDA relaxations of the phases in our DFT code (95 atoms): 182 s on 8 vCPUs (Intel Xeon).", "LDA single points in our DFT code, with a search for lower electronic states (95 atoms): 278 s on 8 vCPUs (Intel Xeon).", "HSE06 single points in our DFT code, with a search for lower electronic states (95 atoms): 4,765 s on 16 vCPUs (Intel Xeon).", "r²SCAN+rVV10 single points in our DFT code, with a search for lower electronic states and Berry phases (95 atoms): 3,487 s on 8 vCPUs (Intel Xeon).", "r²SCAN single points in our DFT code, with a search for lower electronic states and Berry phases (95 atoms): 2,261 s on 8 vCPUs (Intel Xeon).", "PBEsol single points in our DFT code, with a search for lower electronic states and Berry phases (95 atoms): 1,809 s on 8 vCPUs (Intel Xeon).", "LDA single points in our DFT code, with a search for lower electronic states and Berry phases (95 atoms): 539 s on 8 vCPUs (Intel Xeon).", "HSE06 single points in our DFT code, with a search for lower electronic states, 3 runs (95 atoms): 12 to 46 s each on one H100."]}